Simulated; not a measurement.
{"molecule": "GaH2(OH)", "what": "The cross section and rate for the ionisation of dihydrido(hydroxo)gallium by electrons, with its polarisability, in the gas", "formula": "H3GaO", "ligands": {"OH": "hydroxo"}, "about": "Each species is calculated as one molecule in vacuum, in its lowest form found. Molecules are chosen to fill series, and some have never been made.", "series": ["The ions of MH2(OH), in the gas", "The ions of Ga(OH)X2, in the gas", "The ions of GaH2X, in the gas", "The ions of GaHₙ(OH), in the gas", "The ions of GaH₃₋ₙ(OH)ₙ, in the gas"], "method": {"structure": "The lowest form found of the neutral, a singlet, from starts that the learned potential OrbMol-v2 proposed. It was relaxed in ωB97X-D3(BJ), in PySCF.", "cross_section": "The binary-encounter-Bethe (BEB) model of Kim and Rudd (Phys. Rev. A 50, 3954), a formula with no fitted constant, on the binding and kinetic energies of Hartree–Fock orbitals from PySCF 2.15.1. Those are in def2-TZVP. The level with the largest share (86%) of the orbital that ωB97X-D3(BJ)'s ion lacks is moved to ωB97M-V's vertical ionisation energy, as is any that lies above that, and the others keep Hartree–Fock's energies, which are often too deep. The rates depend strongly on those levels, so they're rougher than the peak. It's the total over all the ions that a collision gives, but leaves out excitation followed by autoionisation. Orbitals of like energies are listed together. Atoms beyond Ne have that basis uncontracted, and SBKJC core potentials, after Huo and Kim (Chem. Phys. Lett. 319, 576). Ionisation from those cores is left out.", "on_G₀W₀'s_levels": "The same sum, on ωB97X-D3(BJ)'s orbitals in that basis, with their binding energies from PySCF's G₀W₀ (density-fitted, by analytic continuation), and with no level moved. Each estimates a band of the photoelectron spectrum, without spin–orbit coupling, though beyond about 20 eV a real band often breaks up into satellites. Levels that DFT puts deeper than 40 eV only keep DFT's energies, and are marked so. A level's make-up is Löwdin's, in the free atoms' orbitals.", "dipole_and_polarisability": "ωB97M-V without its VV10 term, in PySCF, with all electrons in x2c-TZVPPall and diffuse functions. The polarisability is the electronic part alone, from the dipole in small static fields."}, "checks_against_measurements": ["On 13 measured peak cross sections of main-group molecules (etchants, CO2 and halides of Si, Ga, Ge and Sn), BEB on Hartree–Fock's levels is off by a mean of 1.54 Å² (20.6%), and it misses the limits that were set beforehand (20% in values, 50% in their differences, and 85% of those with the right sign). Its mean signed error is -9.8%, and its largest is 3.71 Å². Its differences between related molecules are 38% off, and 10 of the 11 that are clearly not zero have the right sign. On those 13, BEB on G₀W₀'s levels is off by 22.7%, and misses the limits too. On 7 more (alcohols, oxides of nitrogen and C2H2), which are too few to judge, the two are off by 12.5% and 20.6%, or 16.1% and 19.5% with a rough value for SiMe4.", "The rates, and the cross sections away from the peak, aren't checked.", "On 240 measured photoelectron bands up to 20 eV, of 50 small closed-shell molecules with no metal (matched in order), G₀W₀ is off by a mean of 0.24 eV (1.6%) and at most 1.0 eV, which passes the limit of 3% that was set beforehand. On 58 measured first bands of closed shells, many with heavy atoms, G₀W₀ is off by a mean of 0.15 eV (1.3%) and at most 0.5 eV, which passes the limit of 3% that was set beforehand. Radicals' aren't checked.", "On 16 measured polarisabilities (of hydrides, halides, three metallocenes and OsO4), ωB97M-V is off by a mean of 0.31 Å³ (3.6%), which passes the limit of 6% that was set beforehand, as do its trends. It had no case like this one, so this counts as unchecked."], "vertical_ionisation_energy_eV": {"ωB97M-V": 11.21, "PBE0-D3(BJ)": 10.97, "r²SCAN-D4": 10.81, "B2GP-PLYP-D3(BJ)": 11.45, "CCSD(T)": 11.35}, "Hartree–Fock_orbitals_[binding_eV,kinetic_eV,electrons]": [[11.8, 27.1, 2, "moved to the ionisation energy"], [13.1, 58.4, 2], [13.2, 47.4, 2], [15.6, 37.5, 2], [18.1, 45.8, 2], [32.0, 345.3, 10], [35.4, 97.8, 2], [123.3, 166.7, 6], [179.3, 88.6, 2], [558.7, 794.5, 2]], "BEB_cross_section_Å²": {"12 eV": 0.0856, "15 eV": 0.611, "20 eV": 1.77, "30 eV": 3.45, "50 eV": 4.92, "70 eV": 5.35, "100 eV": 5.37, "200 eV": 4.55, "500 eV": 2.93, "1000 eV": 1.88}, "its_peak": {"eV": 84, "Å²": 5.41}, "BEB_rate_coefficient_for_Maxwellian_electrons_m³_per_s": {"kT = 2 eV": {"value": 8.3e-17, "with_the_methods'_highest_and_lowest_ionisation_energies": [7.5e-17, 1e-16]}, "kT = 3 eV": {"value": 8.2e-16, "with_the_methods'_highest_and_lowest_ionisation_energies": [7.7e-16, 9.3e-16]}, "kT = 5 eV": {"value": 6.1e-15, "with_the_methods'_highest_and_lowest_ionisation_energies": [5.9e-15, 6.6e-15]}, "kT = 10 eV": {"value": 3.4e-14, "with_the_methods'_highest_and_lowest_ionisation_energies": [3.3e-14, 3.6e-14]}}, "on_G₀W₀'s_levels": {"G₀W₀_levels_[binding_eV,kinetic_eV,electrons,make-up]": [[11.4, 38.7, 2, "50% H 1s, 27% O 2p"], [11.7, 59.5, 2, "92% O 2p"], [12.3, 45.8, 2, "50% O 2p, 27% H 1s"], [14.7, 41.4, 2, "34% O 2p, 30% H 1s"], [17.0, 43.5, 2, "49% O 2p, 26% Ga 4s"], [26.7, 349.0, 10, "98% Ga 3d"], [30.5, 83.3, 2, "70% O 2s"], [105.4, 165.6, 6, "100% Ga 3p", "DFT's"], [156.3, 87.9, 2, "99% Ga 3s", "DFT's"], [522.4, 793.9, 2, "100% O 1s", "DFT's"]], "BEB_cross_section_Å²": {"12 eV": 0.0698, "15 eV": 0.716, "20 eV": 1.97, "30 eV": 3.72, "50 eV": 5.35, "70 eV": 5.83, "100 eV": 5.87, "200 eV": 5.02, "500 eV": 3.26, "1000 eV": 2.1}, "its_peak": {"eV": 86, "Å²": 5.91}, "BEB_rate_coefficient_for_Maxwellian_electrons_m³_per_s": {"kT = 2 eV": 9.5e-17, "kT = 3 eV": 9.3e-16, "kT = 5 eV": 6.8e-15, "kT = 10 eV": 3.7e-14}, "agreement": "Its first level, at 11.37 eV, is 1% above ωB97M-V's vertical ionisation energy. Its peak is 9% above that on Hartree–Fock's levels, and its rate at kT = 3 eV is 13% above theirs."}, "in_ωB97M-V": {"dipole_moment_D": 1.52, "mean_polarisability_Å³": 5.16}, "atoms_in_ωB97X-D3(BJ)_Å": "Ga 0.000 0.000 0.000; H 0.411 -1.469 -0.291; H 0.681 1.314 -0.498; O -1.447 0.164 1.042; H -1.703 1.069 1.232", "run_times": ["ωB97X-D3(BJ) relaxations of a neutral species, with its vibrations, and its single points in four functionals and with spin–orbit coupling, and its ions at that structure, its Hartree–Fock orbitals and its dipole in small fields, in PySCF (5 atoms): 102 s on 4 vCPUs (AMD EPYC).", "ωB97X-D3(BJ) single points of a neutral and its cation, with the neutral's Hartree–Fock orbitals and G0W0 levels, in PySCF (5 atoms): 16 s on 4 vCPUs (AMD EPYC)."]}